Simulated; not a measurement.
{"formula": "LaAu2Bi", "space_group": "P6_3/mmc", "property": "optical response and colour of a metal", "method": {"name": "r²SCAN+rVV10", "program": "dft", "known_error": "In our tests on 21 metals, its reflectance near 633 nm missed the measured one by 4 percentage points in the median, but by 19 to 28 in copper, TiN and AuAl₂, and in an earlier test by 38 in VN."}, "notes": ["The spectrum is that of independent particles, without local fields or spin–orbit coupling. The free electrons' damping isn't calculated, but taken as 0.1 eV. The transitions between bands are smeared by 0.1 eV, and their lifetimes, which would smooth peaks and dips, are left out.", "A reflectance is a flat surface's at normal incidence, and the colour is that of its mirror reflection in daylight. They and ε are means over polarisations. The film is free-standing and has that mean ε, and the sunlight is AM1.5G. The sphere is far smaller than the wavelength, and a value for a range is a mean over photon energy. The dip is the lowest clear local minimum from 390 to 750 nm, and its place is only rough.", "r²SCAN+rVV10 puts the filled d bands of Au too high, so any transitions from them begin too low, in a true metal by some tenths of an eV. r²SCAN+rVV10 misplaces the f levels of La, so the transitions from or to them are unreliable.", "The lowest plasmon is taken as the first energy at which ε₁ rises through zero with an ε₂ under 2, or under 5 if that zero is sharp. The strongest peak of energy loss can lie far higher. Over 8 eV ε₁ often grazes zero, so the plasmon can be many eV wide, and another zero could have counted. Its energy hasn't been tested against measurement."], "structure": {"cell": {"a": 4.912, "c": 9.534}, "sites": [["La", "2c", "1/3", "2/3", 0.25], ["Au", "4f", "1/3", "2/3", 0.604], ["Bi", "2a", 0, 0, 0]], "relaxed_in": "r²SCAN+rVV10", "starting_structure": "a calculated one from the Open Quantum Materials Database"}, "values": {"unscreened_plasma_energy_of_free_electrons_eV": 3.42, "least_unscreened_plasma_energy_over_polarisations_eV": 3.16, "polarisation_of_plasmon_and_onset": "along c", "lowest_plasmon_eV": 10.96, "interband_onset_eV": null, "reflectance_percent": {"450 nm": 50, "550 nm": 47, "633 nm": 55, "650 nm": 56}, "permittivity_at_633_nm": {"ε1": -3.9, "ε2": 18}, "dip_in_reflectance": {"wavelength_nm": 520, "reflectance_percent": 46}, "interband_ε2": {"0.5 eV": 57, "0.75 eV": 51, "1 eV": 36, "1.25 eV": 28, "1.5 eV": 26, "2 eV": 17, "3 eV": 14, "5 eV": 7.3}, "plasmonic_quality_−ε1/ε2_at_633_nm": 0.22, "colour_CIELAB": {"L*": 75, "a*": 6, "b*": -1, "C*": 6}, "sunlight_absorbed_by_an_opaque_piece_percent": 44, "daylight_through_a_10_nm_film_percent": 29, "width_of_hyperbolic_range_eV": 0.0, "absorption_of_a_small_sphere_in_water_um2_per_um3": {"400 to 700 nm": 14, "700 to 1350 nm": 5.7}, "mean_interband_ε2_from_800_to_2500_nm": 39}, "ground_state": {"method": "r²SCAN+rVV10", "program": "dft", "energy_above_hull_meV_per_atom": 13, "magnetic_order": "none"}, "notes_on_the_results": {"notes": ["The free electrons' plasma energy is 3.42 eV (3.2 across c and 3.9 along c). The plasmon is given for light polarised along c, where the crystal conducts best. That polarisation's ε₁ first rises through zero at 1.27 eV, but with an ε₂ of 12 that is too damped to count as a plasmon. The lowest zero that is sharp, or has little loss, is the plasmon at 10.96 eV.", "For light polarised along c, the ε₂ of the transitions between bands is already over 1 at 0.3 eV, the lowest energy that is looked at, so no onset is given. A clear window, in which it stays under 1 just above the plasmon, is looked for only where the plasmon lies under 5 eV.", "At 633 nm, by axis, ε is −7.2 + 21i across c and 2.5 + 12i along c. Depending on the polarisation, it reflects 62% across c and 41% along c, a contrast of 21 points.", "The absorption of a small sphere of it in water has no strong, clear peak between 0.5 and 5 eV, but rises to 65 μm² per μm³ by 5 eV. The sphere's plasmon needs ε₁ near −3.5 and a small ε₂.", "From 2.47 eV to 3.65 eV, ε₁ is negative for one polarisation and positive for another, and that is the widest of several such stretches. But to count as hyperbolic it has to be larger in size than ε₂ in both, and no such range is 0.05 eV wide. Within that stretch it comes nearest at 3.08 eV, where ε is −4.3 + 13i across c and 7.4 + 15i along c."]}, "run_times": {"this_property": ["r²SCAN+rVV10 single point with independent-particle optics (8 atoms, 405 k-points, 145 bands, k·p interpolation between the k-points): 88 s on 4 vCPUs (AMD EPYC)."]}}